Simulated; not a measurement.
{"formula": "PbHg2TeO6", "space_group": "R-3", "property": "effective masses", "method": {"name": "r²SCAN without spin–orbit coupling or phonons, as the bare bands' conductivity masses, averaged over each edge's carriers at 300 K", "program": "The DFT code and BoltzTraP2 26.3.1", "known_error": "In our tests against HSE06 with spin–orbit coupling, r²SCAN's mean masses were 8% off for the electrons of 12 semiconductors and 13% off for the holes of nine, which were mostly too light."}, "notes": ["A carrier's mass is the harmonic mean over directions.", "The distance to the next band is the least at one k-point, among the states within 0.1 eV of the edge.", "Spin–orbit coupling on its heavy atoms can change the masses markedly.", "Coordinates of k are in the reciprocal axes of the conventional cell.", "The remaining notes are on the crystal's structure and ground state.", "The gap in r²SCAN is typically 20 to 30% too narrow, by our tests."], "structure": {"cell": {"a": 5.844, "c": 14.71}, "sites": [["Pb", "3a", 0, 0, 0], ["Hg", "6c", 0, 0, 0.2489], ["Te", "3b", 0, 0, 0.5], ["O", "18f", 0.0107, 0.2755, 0.5769]], "relaxed_in": "r²SCAN", "starting_structure": "a calculated one from the Alexandria database"}, "values": {"electron_mass_mₑ": 0.48, "electron_masses_by_direction_mₑ": {"in the ab plane": 0.39, "along c": 0.88}, "electron_density_of_states_mass_mₑ": 0.5, "effective_density_of_conduction_states_at_300_K_per_cm3": 8.7e+18, "conduction_bottom_at": "zone-boundary point k = (0, 0, 1.5)", "distance_to_the_next_conduction_band_eV": 1.59, "hole_mass_mₑ": 1.5, "hole_masses_by_direction_mₑ": {"in the ab plane": 1.4, "along c": 1.5}, "hole_density_of_states_mass_mₑ": 3.5, "effective_density_of_valence_states_at_300_K_per_cm3": 1.6e+20, "valence_top_at": "zone-boundary point k = (0, 0.5, 1)", "distance_to_the_next_valence_band_eV": 0.8}, "ground_state": {"method": "r²SCAN", "program": "dft", "energy_above_hull_meV_per_atom": 42, "magnetic_order": "none"}, "run_times": {"this_property": ["r²SCAN single point with band energies, 2 runs (10 atoms, 4×4×4 k-mesh): 11 s (bands at 38 k-points) and 13 s (bands at 60 k-points) on 4 vCPUs (Intel Xeon).", "r²SCAN single point with band energies, 4 runs (10 atoms, 4×4×4 k-mesh): from 4 s (bands at 288 k-points) to 13 s (bands at 320 k-points) on 16 vCPUs, summing to 34 s.", "BoltzTraP2, band interpolation and Boltzmann transport (10 atoms, 2 bands, 614 irreducible k-points): 26 s on 4 vCPUs (AMD EPYC).", "Together these used 12 vCPU-minutes."]}}